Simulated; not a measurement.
{"formula": "BaRhSbO6", "space_group": "P312", "property": "magnetic ground state among collinear orders", "method": {"name": "r²SCAN", "program": "dft", "known_error": "On insulators without a U in our tests, it told rightly whether a magnet has a net moment or is an antiferromagnet in 124 of 135, missed measured ordered moments by 0.4 μB on average, and gave an order to 9 of 22 that really have none. Its competing phases and elements may have used one too. Put on one zero, their energies agreed within 0.13 meV per atom in nine of ten, but about one magnetic run in fifty ended in another state."}, "notes": ["The moments are spins alone, and a site's is that within a sphere whose radius is about 0.4 of its atom's shortest bond. That holds only a third to three quarters of a 4d or 5d ion's spin.", "The values with spin–orbit coupling rest on a further run, with no atom moved and the spins started along c. All the others leave it out.", "The magnetic orders were compared without spin–orbit coupling, which is strong on Rh, and can change which is lowest."], "caution": "Some of these results are doubtful; see the notes after them.", "values": {"magnetic_order": "antiferromagnetic", "kind_of_order_is_decided_in_this_method": true, "net_moment_μB_per_formula_unit": 0.0, "site_moments_μB": {"Rh": [0.91, -0.91], "O": [0.13, -0.13]}, "with_spin_orbit": {"sizes_of_spin_moments_μB": {"Rh": 0.91}}, "without_it_on_the_same_k_points": {"sizes_of_spin_moments_μB": {"Rh": 0.91}}, "list_of_orders": [{"order": "the ground state's order (spins opposed in none of the Rh–Rh pairs at 5.27 Å and all at 5.77 Å)", "energy_meV_per_magnetic_atom": -3.8}, {"order": "parallel spins", "energy_meV_per_magnetic_atom": 0}, {"order": "spins opposed in 2/3 of the Rh–Rh pairs at 5.27 Å and none at 5.77 Å", "energy_meV_per_magnetic_atom": 2.4}, {"order": "spins opposed in 2/3 of the Rh–Rh pairs at 5.27 Å and all at 5.77 Å", "energy_meV_per_magnetic_atom": 3.9}]}, "structure": {"cell": {"a": 5.269, "c": 5.772}, "sites": [["Ba", "1a", 0, 0, 0], ["Rh", "1d", "1/3", "2/3", 0.5], ["Sb", "1f", "2/3", "1/3", 0.5], ["O", "6l", 0.0051, 0.3908, 0.3065]], "relaxed_in": "r²SCAN", "starting_structure": "a calculated one from the Alexandria database"}, "ground_state": {"method": "r²SCAN", "program": "dft", "energy_above_hull_meV_per_atom": 50}, "notes_on_the_results": {"notes": ["By their coarse meshes of k-points, the list's energies can be several meV off.", "Spins are parallel out to 5.27 Å, and opposed in all of the Rh–Rh pairs at 5.77 Å and in all at 7.82 Å. The spins form alternating (001) layers, 5.8 Å apart.", "This is the lowest state found from five collinear starts. The list's distances and energies, per Rh, are from rougher runs with fewer k-points, on the structure relaxed from parallel spins. With the full k-points, and relaxed only where that promised a gain, this state lies 3.8 meV per Rh below parallel spins. Relaxing this order promised next to no gain, so its structure is the one to which the parallel start relaxed. The list leaves out the state without moments, which lies at +418.", "Without a U, the gap in r²SCAN of a compound with moments on an open d shell can be several times too narrow."]}}